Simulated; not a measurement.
{"formula": "UAu2Sn", "space_group": "I4/mmm", "property": "Mössbauer parameters", "of": {"nucleus": "119Sn"}, "method": {"name": "r²SCAN", "program": "dft", "known_error": "In our tests its isomer shifts missed 27 measured ones by 0.12 mm/s on average, and its splittings were typically a quarter off, and too large for tin(II)."}, "notes": ["The parameters are for atoms at rest. Velocities are for the γ ray of 23.87 keV. The splitting has the sign of eQVzz, for the excited level's tabulated quadrupole moment Q of −132 mb (Stone, IAEA, INDC(NDS)-0833, 2021).", "The hyperfine field rests on the calculated magnetic order, leaves out its orbital and dipolar parts, and isn't given as a value. At Sb in Pd₂MnSb it was 15% too large (Phys. Rev. C 13, OSTI 7362589).", "The isomer shift is against CaSnO₃ or SnO₂, from the density at the nucleus by a straight line that is fitted to the measured shifts of 27 sites. How well it ranks similar crystals hasn't been tested.", "Spin–orbit coupling is left out, which can move the gradients at and beside U, Au and Sn. In our tests it moved some heavy elements' by next to nothing, and Bi's in Bi₂Se₃ by over half.", "The gradients are those of the magnetic state, whose order, uneven filling of the orbitals or slight distortion can give a site a gradient or an asymmetry that the structure's symmetry forbids.", "The remaining notes are on the crystal's structure and ground state.", "A partly filled 5f shell has several states in r²SCAN, and a calculation can end in one that is up to 0.1 eV per atom above the lowest, with another gap and another ranking of the magnetic orders. In our tests, r²SCAN's volumes for metals with moments on uranium ran from 4% too small to 7% too large. An order of the 5f electrons can distort a crystal far more here than it really does: in our tests it strained a cubic one by 3.5%.", "DFT can miss strong correlation in the 5f bands of uranium, so the real states at the Fermi level may be quite different.", "r²SCAN can give a metal moments that are too large, or that the real one lacks, and can choose the wrong order."], "caution": "The crystal's structure or ground state is in some doubt; see the notes after the results.", "structure": {"cell": {"a": 4.896, "c": 7.413}, "sites": [["U", "2a", 0, 0, 0], ["Au", "4d", 0, 0.5, 0.25], ["Sn", "2b", 0, 0, 0.5]], "relaxed_in": "r²SCAN", "starting_structure": "a measured one from the Crystallography Open Database"}, "values": {"sites": {"Sn": {"isomer_shift_mm_per_s": 2.02, "quadrupole_splitting_mm_per_s": -0.66, "Vzz_1e21_V_per_m2": 7.91, "asymmetry": 0, "Vzz_axis": "along c", "contact_hyperfine_field_T": null}}}, "ground_state": {"method": "r²SCAN", "program": "dft", "energy_above_hull_meV_per_atom": 0, "magnetic_order": "antiferromagnetic"}, "notes_on_the_results": {"notes": ["At Sn the calculation gives a contact hyperfine field of zero.", "By Löwdin's projections, Sn's valence shell holds 1.47 s and 2.90 p electrons, of which the p orbital along the axis of Vzz holds 0.92 electrons, and the two across it 0.99 each on average. These counts move charge from anions to cations, so they compare only between sites with like neighbours, and to about 0.03 electron. In our tests an imbalance of under 0.2 electron followed the gradient poorly. In a few test crystals an s electron was worth about +3.6 mm/s of shift, and a p electron −0.4.", "The remaining notes are on the crystal's structure and ground state.", "Its volume ends 5% larger than in the measured structure from which it began, which is beyond the usual error.", "The crystal's relaxation began in space group Fm-3m with 4 atoms in the primitive cell, and didn't keep that symmetry.", "The ground state's moments on uranium are the spins alone, without the orbital moments that spin–orbit coupling brings. The real moments on uranium, and their order, may be quite different, and in many such metals they vanish."]}, "run_times": {"this_property": ["r²SCAN single point with electric field gradients, 2 runs (16 atoms, spin-polarised): 31 s (245 k-points) and 44 s (600 k-points) on 16 vCPUs (AMD EPYC).", "r²SCAN single point (16 atoms, 864 k-points, spin-polarised): 93 s on 16 vCPUs (AMD EPYC).", "Together these used 45 vCPU-minutes."]}}